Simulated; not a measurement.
{"film": "amorphous InGaZnO₄ of low density (4.75 g/cm³)", "defect": "one H in an oxygen vacancy", "method": "Plane-wave PAW DFT in VASP 6.6.1, with the potentials In_d, Ga_d_GW, Zn, O and H, at 450 eV, in a periodic amorphous cell of about 72 metal atoms, made self-consistent at the one k-point (¼, ¼, ¼). Each run begins with a rough one in PBEsol, which in a charged cell gives a BRMIX warning, as it starts from neutral atoms. Every run is a single point at a structure that r²SCAN relaxed in our DFT code, in a cell that a learned potential had quenched. A defect's structure is a minimum from a search about one site. It needn't be the lowest there, nor its charge the stable one. The cell has one defect for about 100 O, and a uniform background cancels any charge. Its O are matched to the perfect film's by the least movement, which also names any vacant site, and a distance from the defect is from the nearest of that site and its H. r²SCAN and LAK are meta-GGAs, and HSE06 is a screened hybrid. A shift is a core electron's binding energy, as XPS sees it, less its element's mean in the perfect cell. An initial-state shift has no hole, and is that of the depth of r²SCAN's 1s level, for the metals too. A shift with the hole comes from the cost in total energy of taking an electron from one atom's O 1s, In 3d, Ga 2p or Zn 2p shell and out of the cell, while the valence electrons relax, without spin, and the atoms and the other core electrons are held. That cost less the 1s level's depth is set against its mean over eight O, or two atoms of that metal, drawn at random from the perfect cell, and the difference is added to the initial-state shift. A defect's cell is aligned with the perfect one on the levels of the half of the atoms that lie furthest from the defect. The atoms described are any hydroxyl's O, the nearest metal to any H on metal and, where electrons are trapped, the nearby metal or pair of metals whose spheres gain most s electrons in r²SCAN. Beside an H, those must also match the metals that hold the electrons in our DFT code. If that leaves no O or no metal, the most changed one is added, which is that within 4 Å whose 1s level the defect moves most, up or down. In, Ga and Zn count as bonded to O within 2.65, 2.35 and 2.5 Å, and to H within 2.45, 2.2 and 2.25, and H to O within 1.3.", "film's_making": "The film is modelled by 8 cubic, periodic and stoichiometric cells of 168 atoms, with no surface and no hydrogen of their own. A learned potential cooled each from a melt, at 10 K/ps from 1,900 to 700 K, in a swollen box that it then released, which left it less dense, with wider voids. r²SCAN relaxed the cells to zero pressure, though a cube keeps a shear stress of about 1 GPa, and aged them: it put a vacancy (neutral, and +2) or a proton at each O, or a hydride beside each metal atom, relaxed, undid that and relaxed again, and kept any form that was over 0.04 eV lower with no O–O or metal–metal bond. A wider search can still find lower ones. A sputtered or ALD film isn't made so, and its structure may differ.", "known_errors": "An initial-state shift can have the wrong sign beside a defect: in our first 450 or so defects, r²SCAN's hole added 0.4 to 1.0 eV at a hydroxyl, and took 0.3 to 1.0 eV from a metal with trapped electrons, 0.2 ± 0.1 from a hydride's metal and 0.1 ± 0.2 from an O beside a vacancy. Beside a charged defect that was alone, with no free carriers, the shifts would be roughly 0.2 eV higher for each positive charge and lower for each negative one, which can be 100% of them, and that isn't added. The few drawn atoms leave the zero of the shifts with a hole unsure by about 0.04 eV, or 8% of a shift of 0.5 eV. In five defects' cells, a cutoff of 600 eV or four k-points moved r²SCAN's shifts by at most 0.01 eV, or 2% of their mean size. Between gases, such shifts were within about 5% of those of PySCF with all electrons, though each metal had only two or three gases. No larger cell was tried, and no second code has repeated a film.", "lab_check": "Against hydroxyls' measured O 1s shifts in eight crystalline hydroxides and oxyhydroxides, r²SCAN's were 14% (0.16 eV) off on average, mostly too small, which passes our bar of 25%. LAK's and HSE06's were 12% off. In amorphous InGaZnO₄, ZnGa₂O₄ and ZnAl₂O₄, seven separations of O 1s from a metal's line, less the same in that metal's own oxide, were 92% (0.23 eV) off in r²SCAN, which misses that bar, though the sources themselves scatter by 0.1 to 0.3 eV. The shifts of metal–metal bonds in GaSe and InSe had the right sign and were 33% too small, but are too few for a test. No shift at a vacancy or a hydride was checked.", "series": "XPS shifts: single H atoms in oxygen vacancies in amorphous InGaZnO₄ of low density (4.75 g/cm³)", "cell": {"name": "cell 1, site 100", "atoms_with_no_defect": "In24 Ga24 Zn24 O96", "side_Å": 13.92, "film's_density_g/cm³": 4.75}, "charge": "−1", "hydrogen_is": "H on metal", "metals_about_the_vacant_site_in_the_perfect_film": "InGaZn2", "atoms_within_4_Å_of_the_defect_or_described_below,_by_their_numbers_in_this_cell,_xyz_in_Å": "the vacant site: 0.22 0.42 -0.30; H 167: 0.00 0.00 0.00; Ga 26: 0.71 -1.47 -0.33; Zn 67: 0.07 1.50 1.06; O 155: 0.85 2.51 -0.41; Zn 53: -0.32 1.91 -1.90; O 164: 0.96 0.57 -2.43; O 79: -1.02 -2.10 -0.87; In 8: 2.49 1.25 -1.10; O 105: 1.11 0.35 2.34; O 113: 2.58 -0.78 -0.28; O 151: 0.81 -2.19 1.46; O 156: -1.75 -0.75 2.20; Zn 58: 2.42 -0.88 1.69; O 137: -1.83 2.03 1.47; Ga 46: -0.06 -1.18 2.91; In 4: -2.52 -1.80 0.53; O 93: -2.30 1.75 -1.72; O 90: 1.34 -2.46 -1.94; Ga 40: 1.31 -1.02 -3.26; O 96: -3.65 -0.30 -0.26; Ga 44: -2.57 0.80 2.71; O 152: 0.75 3.05 2.51; In 16: -3.49 1.94 0.11; Ga 45: 3.83 2.70 0.65", "about_this_form": ["A wider search in r²SCAN has since found a lower form at this site and charge.", "In r²SCAN this form's highest filled level lies over the conduction edge or within 0.3 eV of it, so in a larger cell the band may take its electrons.", "Its H is bonded as at charge +1, and metals nearby trap the two further electrons. Except in Ga-rich films with no In, such forms nearly always lie over their site's form at +1 in HSE06, even with the Fermi level at the conduction edge."], "atoms": [{"line": "O 1s of atom 79", "is": "the most changed O within 4 Å", "neighbours_(and_how_many_O_each_metal_has)": "Ga at 1.92 Å (4 O), In at 2.04 Å (5 O), In at 2.08 Å (4 O)", "from_the_defect_Å": 2.49, "in_the_perfect_film": "Ga at 2.03 Å (5 O), In at 2.09 Å (5 O), In at 2.16 Å (4 O), Zn at 2.21 Å (4 O)", "moved_from_there_Å": 0.5, "initial-state_shift_in_r²SCAN_eV": -0.21, "of_which_the_change_from_the_perfect_film_eV": -0.78, "shift_with_the_hole_eV": {"r²SCAN": -0.26, "LAK": -0.24, "HSE06": -0.25}}, {"line": "Ga 2p of atom 26", "is": "the nearest metal to an H on metal", "neighbours": "O at 1.92, 1.94, 1.99 and 1.99 Å; H at 1.66 Å; nearest metal Zn at 2.71 Å", "from_the_defect_Å": 1.66, "in_the_perfect_film": "O at 1.87, 1.91, 1.94, 2.03 and 2.04 Å; nearest metal Zn at 2.69 Å", "moved_from_there_Å": 0.12, "initial-state_shift_in_r²SCAN_eV": 0.12, "of_which_the_change_from_the_perfect_film_eV": -0.21, "shift_with_the_hole_eV": {"r²SCAN": -0.17, "LAK": -0.1, "HSE06": -0.2}}, {"line": "In 3d of atom 8", "is": "a metal with a share of the trapped electrons", "neighbours": "O at 2.14, 2.18, 2.19 and 2.19 Å; nearest metal Ga at 2.64 Å", "from_the_defect_Å": 2.55, "in_the_perfect_film": "O at 2.10, 2.10, 2.14, 2.17 and 2.26 Å; nearest metal Ga at 3.03 Å", "moved_from_there_Å": 0.58, "s_electrons_gained_in_r²SCAN": 0.11, "initial-state_shift_in_r²SCAN_eV": -0.24, "of_which_the_change_from_the_perfect_film_eV": -0.36, "shift_with_the_hole_eV": {"r²SCAN": -1.0, "LAK": -1.0, "HSE06": -1.18}}, {"line": "Ga 2p of atom 45", "is": "a metal with a share of the trapped electrons", "neighbours": "O at 1.84, 1.88 and 1.88 Å; nearest metal In at 2.64 Å", "from_the_defect_Å": 4.38, "in_the_perfect_film": "O at 1.82, 1.83, 1.84 and 1.88 Å; nearest metal Ga at 2.88 Å", "moved_from_there_Å": 0.3, "s_electrons_gained_in_r²SCAN": 0.09, "initial-state_shift_in_r²SCAN_eV": -0.18, "of_which_the_change_from_the_perfect_film_eV": 0.1, "shift_with_the_hole_eV": {"r²SCAN": -0.99, "LAK": -1.06, "HSE06": -1.12}}], "other_atoms_within_4_Å": {"columns": "the atom (and its neighbours), its distance from the defect in Å, its initial-state shift in r²SCAN, and the change in that from the perfect film, in eV", "rows": ["Zn 67 (4 O and 1 H, was 5 O) 1.74 -0.01 0.41", "O 155 (In2Zn2, was In2GaZn) 2.18 -0.56 -0.31", "Zn 53 (4 O) 2.26 -0.05 -0.32", "O 164 (InGaZn) 2.27 -0.30 -0.15", "O 105 (InGaZn2) 2.62 0.05 -0.01", "O 113 (In2GaZn) 2.65 -0.33 -0.26", "O 151 (InGa2Zn) 2.76 0.13 -0.17", "O 156 (InGa2) 2.91 0.33 -0.04", "Zn 58 (4 O) 3.08 0.38 -0.22", "O 137 (In2GaZn) 3.10 0.03 0.13", "Ga 46 (5 O) 3.14 -0.15 -0.04", "In 4 (4 O) 3.15 0.23 -0.25", "O 93 (InGaZn2) 3.18 -0.12 -0.45", "O 90 (InGa3) 3.41 0.53 -0.25", "Ga 40 (4 O) 3.48 -0.22 -0.10", "O 96 (In2Zn) 3.67 -0.19 -0.09", "Ga 44 (4 O) 3.82 0.06 0.01", "O 152 (In3Zn) 3.89 -0.05 -0.04", "In 16 (6 O) 4.00 0.12 -0.08"]}, "initial-state_shifts_in_r²SCAN_of_the_cell's_95_O": {"mean_change_from_the_perfect_film_of_the_12_within_4_Å_eV": -0.2, "greatest_eV": {"here": 1.2, "at_the_same_sites_in_the_perfect_film": 1.22}, "number_over_+0.8_eV": {"here": 3, "at_the_same_sites_in_the_perfect_film": 2}}, "rough_addition_to_the_shifts_beside_the_defect_if_it_were_alone,_with_no_background_or_free_carriers,_as_a_point_charge_in_the_film's_calculated_static_permittivity_eV": -0.31, "mean_seconds_for_one_hole_on_16_vCPUs,_with_the_last_two_starting_from_r²SCAN's_orbitals": {"the start in PBEsol": 280, "r²SCAN": 437, "LAK": 514, "HSE06": 2202}, "run_times": ["r²SCAN ground state, with core levels and field gradients, in VASP, 2 runs (168 atoms): 685 to 1,115 s each on 16 vCPUs (AMD EPYC).", "single points with a core hole in r²SCAN, then LAK, then HSE06, in VASP, 4 runs (168 atoms): 2,527 to 3,955 s each on 16 vCPUs (AMD EPYC, Intel Xeon).", "LAK ground state, with core levels and field gradients, in VASP (168 atoms): 795 s on 16 vCPUs (Intel Xeon).", "HSE06 ground state, with core levels and field gradients, in VASP (168 atoms): 4,397 s on 16 vCPUs (AMD EPYC)."]}